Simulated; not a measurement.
{"defect": "a vacancy of O", "place": "3.4 Å into the amorphous HfO₂ from interface 2, amorphous In₃GaZn₂O₈ over amorphous HfO₂", "stack": "amorphous HfO₂ on amorphous In₃GaZn₂O₈", "series": ["the O vacancy in a stack of amorphous HfO₂ on amorphous In₃GaZn₂O₈, by its depth at interface 2, amorphous In₃GaZn₂O₈ over amorphous HfO₂"], "model": "The clean cell has 260 atoms and is 11.0 × 11.0 Å in the plane. It repeats 14 Å of amorphous In₃GaZn₂O₈ and 12 Å of amorphous HfO₂, with no vacuum. The periodic stack has 14 Å of amorphous In₃GaZn₂O₈ and 12 Å of amorphous HfO₂, with two abrupt interfaces and no hydrogen. Both glasses were melted and quenched together, with walls to keep their cations from mixing, on the learned potential NEP89, and then annealed on the learned potential PET-MAD, while a restraint kept the layers from polarising along the normal. This one was chosen from 8 that r²SCAN relaxed, by their energies, gaps, built-in fields and odd coordinations. It was quenched as InGaZnO₄, and In then replaced half of the Ga, evenly in depth and on the sites with more neighbours. r²SCAN aged it by keeping whichever of 812 local disturbances lowered it, and relaxed its atoms and its period at a fixed area. The glass rearranged on that replacement, with atoms moving by up to 2.3 Å, so a site may have other neighbours than in the InGaZnO₄ stack. The disorder of so small a cell leaves a built-in field of about 0.4 V/nm in the amorphous In₃GaZn₂O₈, in r²SCAN. It is one model of many possible local structures.", "method": "Plane-wave PAW DFT in our DFT code, with waves that fade out about a cutoff of 510 eV and end at 561, the one k-point (¼, ¼, ¼) and 0.01 eV of Gaussian smearing. The meta-GGA r²SCAN and the screened hybrid HSE06 each relaxed all the atoms, at a fixed lattice. The learned potential PET-MAD, which knows no charge, relaxed 40 starts near this site and proposed 8 forms. Rough neutral single points, and then the relaxed states' orbitals, suggested which charges could be stable with the Fermi level between about -0.2 and 3.9 eV on HSE06's scale below. No charge past ±4 was tried, nor past ±2 in a cell that differs from the clean one only by an O atom or an added H. r²SCAN relaxed the likeliest forms, and some that were built by rule, with the charge +2, +1 or 0. In each charge that it held, it also relaxed any new form among the lowest two that another learned potential found from those forms and 32 or more distortions. That search had two rounds, whose starts and forms are counted together, repeats included. The second had more and other distortions, and handed up to twice as many forms to r²SCAN. HSE06 relaxed the lowest of them and further starts, with the charge +2 or 0. Each charge's lowest state was then solved again, in every functional, with a free spin and a search for lower electronic states. A charge counts only if it stays at the defect. Its periodic images are removed by this study's own solution of Komsa and Pasquarello's model, with a Gaussian charge and a fitted dipole between layers of calculated permittivity, lined up at the far atoms. As a check, HSE06 relaxed each state again in a cell of twice the area, without that search. A layer's band edges are calculated apart, in the same functional on a k-mesh, and lined up by the potential at its inner atoms. They are the bulk material's, and lack a thin layer's confinement, though a monolayer's are those of the lone sheet. A crystal's have r²SCAN's shift from spin–orbit coupling, which nothing else has, and a glass's lie in the tails of its bands. No energy has vibrations or temperature.", "known_errors": "Against 10 measured levels of dangling bonds at Si and SiC under SiO₂, HSE06 was 0.58 eV off on average (28% of the gap). That failed our check, as it did no better between like cases than predicting no change. On Si its +1/0 levels were on average 0.31 eV too low (28%), and its 0/−1 levels 0.13 eV too high (12%). On SiC those of a C adatom over a second-layer C, which may not be the measured centre, were 2.01 eV too high (62%). Against 46 measured levels of main-group defects in bulk crystals, placed in the middle of such stacks' channels, HSE06 gave a value for 43, and was 0.13 eV off on average (7% of the gap). That missed our marks, but beat predicting no change between like cases. Against 24 measured levels of transition metals placed likewise, HSE06 was 0.18 eV off on average (13% of the gap). That passed our check. Against 9 measured levels in insulators, which are less surely assigned, HSE06 gave a value for 7, and was 0.54 eV off on average (8% of the insulator's calculated gap), mostly too low. That missed our marks, but beat predicting no change between like cases. Against 36 measured valence offsets at insulators, HSE06 was 0.73 eV off on average (36% of their size), mostly too low. That missed our marks, but beat predicting no change between like cases. HSE06's isotropic hyperfine couplings were a median of 22% from 9 measured ones. That missed our marks, but beat predicting no change between like cases. A 4×4 k-mesh moved r²SCAN's formation energies of seven defects by up to 0.03 eV (about 1%) in a stack on Si that is 12 Å wide, and a Si vacancy's by 0.18 eV (about 5%) in one of 11 Å. The search for forms had one round unless the method says two, and it can miss a lower one, above all in a glass. After one round, a harder search put some charge over 0.1 eV lower in r²SCAN in 18 of 70 random defects, by 0.55 eV on average (19% of those formation energies) and up to 1.3. After two, a third round did so in 8 of 50 others, by 0.47 eV on average (23% of those formation energies) and up to 1.0. A state with fewer than two unpaired electrons had our DFT code's light search for lower electronic states, and its standard one lowered none of 180 such states. In 139 defects, VASP's r²SCAN levels on the same structures differed by 0.02 eV on average (0.8% of the first layer's HSE06 gap).", "notes": ["No vacancy was annealed. An ionic glass can close up around an ionised one, so charge +2 may reach lower forms, which would raise its levels. In two bulk cells of amorphous IGZO, anneals gained 0.5 to 0.9 eV, though much of that may have been the glass's own ageing.", "None of the other charges that were tried gave HSE06 a deep level in that range. This cell can't show a shallow level.", "The defect may have further levels in its own layer's wider gap, since a charge whose orbital lies in the bands of amorphous In₃GaZn₂O₈ can't be kept on it here.", "In HSE06 the valence band of amorphous HfO₂ reaches into the gap of amorphous In₃GaZn₂O₈, to 0.07 eV, so a level or a Fermi level under that lies in that band.", "So that is no clean measure of the effect of size."], "conventions": "Edges, levels and orbitals count from each functional's own valence edge of amorphous In₃GaZn₂O₈, where that layer comes nearest to the defect. A formation energy has the Fermi level there, and exchanges atoms with O₂ molecules. Atoms keep their numbers in the clean stack. The near atoms' places count from the defect's centre, with z across the layers. Each is at its periodic image nearest that, so a bond may cross the cell's edge. An IAO charge is an atom's charge in our DFT code's intrinsic atomic orbitals.", "the_site_in_the_clean_stack_in_HSE06": {"atoms": [{"atom": "O208", "bonds_angstrom": ["Hf 2.092", "Hf 2.189", "Hf 2.335", "Hf 2.651"], "bond_angles_degrees": [85.7, 90.6, 104.8, 117.1, 119.8, 135.6], "iao_charge": -0.84}], "distances_between_its_neighbours_angstrom": [3.4, 3.45, 3.51, 3.7, 3.86, 4.4]}, "band_edges_eV": {"HSE06": {"amorphous In₃GaZn₂O₈": {"valence": 0.0, "conduction": 2.26}, "amorphous HfO₂": {"valence": 0.07, "conduction": 5.62}}, "HISS": {"amorphous In₃GaZn₂O₈": {"valence": 0.0, "conduction": 3.19}, "amorphous HfO₂": {"valence": 0.06, "conduction": 6.42}}, "TASK": {"amorphous In₃GaZn₂O₈": {"valence": 0.0, "conduction": 2.07}, "amorphous HfO₂": {"valence": -0.11, "conduction": 5.21}}, "r²SCAN": {"amorphous In₃GaZn₂O₈": {"valence": 0.0, "conduction": 1.18}, "amorphous HfO₂": {"valence": -0.03, "conduction": 4.41}}}, "lowest held charges as the Fermi level rises through the gap of amorphous In₃GaZn₂O₈": {"HSE06": ["+2"], "HISS": ["+2"], "TASK": ["+2"], "r²SCAN": ["+2"]}, "charge_states": [{"charge": "+2", "formation_energy_eV": {"HSE06": -1.6, "HISS": -2.34, "r²SCAN": 0.36}, "in_HSE06": {"net_spin_moment_mu_B": 0, "atoms": [{"atom": "Hf175", "bonds_angstrom": {"O183": 1.995, "O199": 2.07, "O244": 2.102, "O217": 2.103, "O205": 2.158, "O131": 2.243}, "iao_charge": 1.59, "iao_charge_in_the_clean_stack": 1.55}, {"atom": "Hf176", "bonds_angstrom": {"O254": 1.971, "O126": 2.008, "O216": 2.093, "O131": 2.138, "O138": 2.16, "O221": 2.505}, "iao_charge": 1.57, "iao_charge_in_the_clean_stack": 1.59}, {"atom": "Hf169", "bonds_angstrom": {"O186": 2.012, "O94": 2.064, "O98": 2.077, "O244": 2.085, "O86": 2.096, "O62": 2.129}, "iao_charge": 1.53, "iao_charge_in_the_clean_stack": 1.53}, {"atom": "Hf141", "bonds_angstrom": {"O67": 2.012, "O94": 2.04, "O189": 2.059, "O135": 2.116, "O184": 2.121, "O126": 2.198}, "iao_charge": 1.5, "iao_charge_in_the_clean_stack": 1.53}, {"atom": "In27", "bonds_angstrom": {"O181": 2.079, "O75": 2.095, "O81": 2.105, "O234": 2.175, "O240": 2.182}, "iao_charge": 1.17, "iao_charge_in_the_clean_stack": 1.16}, {"atom": "O207", "bonds_angstrom": {"Hf149": 2.036, "In31": 2.078, "Hf150": 2.219}, "bond_angles_degrees": [107.7, 118.2, 131.4], "iao_charge": -0.8, "iao_charge_in_the_clean_stack": -0.83}, {"atom": "O131", "bonds_angstrom": {"Hf159": 2.12, "Hf176": 2.138, "Hf175": 2.243}, "bond_angles_degrees": [99.8, 128.4, 128.8], "iao_charge": -0.83, "iao_charge_in_the_clean_stack": -0.76}, {"atom": "Hf165", "bonds_angstrom": {"O138": 1.991, "O223": 1.999, "O187": 2.068, "O127": 2.103, "O140": 2.127, "O71": 2.189}, "iao_charge": 1.45, "iao_charge_in_the_clean_stack": 1.5}], "distances_across_the_defect_angstrom": {"Hf169–Hf141": 3.62, "Hf176–Hf141": 3.73, "Hf175–Hf169": 3.86, "Hf175–Hf176": 3.95, "Hf176–Hf169": 4.47, "Hf175–Hf141": 4.55}, "new_bonds_angstrom": {"In27–O240": 2.18, "O92–Hf180": 2.34, "O131–Hf175": 2.24, "Hf142–O199": 2.24, "Hf176–O221": 2.51}, "broken_bonds_angstrom": {"In27–O207": 3.29, "O131–Hf165": 3.48, "Hf159–O199": 3.72}, "largest_move_of_a_host_atom_angstrom": {"within 5 Å": 1.36, "beyond": 0.85}, "included_correction_for_periodic_images_eV": 0.1, "near_atoms_angstrom": {"O244": [-0.66, 1.64, 1.23], "O131": [-0.5, 0.03, -2.11], "Hf175": [-0.78, 1.86, -0.86], "O94": [0.96, -1.33, 1.63], "Hf176": [-0.25, -2.0, -1.48], "Hf169": [-0.33, 0.02, 2.5], "O86": [-1.85, -1.06, 1.56], "Hf141": [2.62, -0.8, 0.58], "O126": [1.64, -2.18, -0.83], "O189": [2.45, 1.21, 1.0], "O138": [-2.31, -1.57, -1.03], "O199": [1.11, 2.33, -1.54], "O205": [-2.81, 1.24, -0.44], "O216": [-0.67, -3.23, 0.16], "Hf157": [-3.38, -0.49, 0.45], "O135": [3.24, 0.23, -1.17], "O186": [1.22, 0.99, 3.35], "O183": [-0.89, 3.75, -0.21], "O217": [-1.92, 2.35, -2.55], "O98": [-0.57, -1.67, 3.69], "Hf149": [-0.7, 3.69, 1.86], "Hf159": [-1.22, 0.75, -3.97], "O62": [-1.4, 0.96, 4.08], "O254": [-0.72, -3.73, -2.3], "O221": [1.04, -2.45, -3.59], "O67": [3.72, -1.19, 2.21], "O184": [4.12, -2.06, -0.24], "O140": [-3.18, 0.26, -3.37], "Hf165": [-3.47, -1.72, -2.64], "O71": [-4.71, -0.46, -1.35], "In31": [-3.18, 1.96, 3.68], "O207": [-2.53, 3.7, 2.76], "O187": [-2.6, -2.21, -4.45], "O223": [-4.46, -3.4, -2.21], "O127": [-5.21, -1.45, -3.8], "Hf150": [-3.65, 5.46, 1.99], "O234": [-1.73, 3.05, 6.43], "O75": [-4.11, 2.91, 5.33], "O81": [-1.3, -5.2, 5.86], "In27": [-3.07, 4.66, 5.85], "O181": [-4.27, -4.72, 5.34], "O240": [-4.18, 4.97, 7.71]}}, "higher_forms_without_the_electronic_search": {"r²SCAN": [{"eV_higher": 0.12, "net_spin_moment_mu_B": 0, "new_bonds_angstrom": {"In5–O260": 2.5, "In27–O240": 2.19, "O87–Hf177": 2.72, "O92–Hf180": 2.31, "O99–Hf149": 2.14, "O131–Hf175": 2.39, "Hf142–O199": 2.22, "Hf144–O195": 2.56, "Hf176–O221": 2.38}, "broken_bonds_angstrom": {"In5–O195": 3.25, "In27–O207": 3.19, "Zn53–O99": 3.06, "O131–Hf165": 3.47, "Hf149–O244": 3.66, "Hf159–O199": 3.79, "Hf172–O201": 3.03}}]}}], "to_add_to_HSE06's_formation_energies_eV": {"with O from amorphous HfO₂ that is in equilibrium with the element Hf": -5.2}, "charges_tried_and_not_held": {"HSE06": {"0": "an electron lay in the stack's own empty states, wholly or in part"}, "r²SCAN": {"+1": "an electron lay in the stack's own empty states, wholly or in part", "0": "an electron lay in the stack's own empty states, wholly or in part"}}, "agreement_of_the_functionals": {"formation_energies_of_one_sign": "0 of 1"}, "run_times": ["r²SCAN relaxation in our DFT code, 11 runs (259 to 260 atoms): 135 to 908 s each on 16 vCPUs (AMD EPYC, Intel Xeon).", "search of the defect's forms with the learned potential PET-MAD, 2 runs (259 atoms): 229 to 558 s each on 16 vCPUs (AMD EPYC).", "r²SCAN single point with a search for lower states in our DFT code, 2 runs (259 to 260 atoms): 209 to 302 s each on 32 vCPUs (AMD EPYC).", "r²SCAN rough single points on the proposed forms in our DFT code (259 atoms): 196 s on 16 vCPUs (AMD EPYC).", "relaxations with a learned potential, and not DFT, 2 runs (259 atoms): 9 to 14 s each on one shared H100.", "HSE06 relaxation in our DFT code, 2 runs (259 to 260 atoms): 35 to 64 s each on one H200.", "HSE06 single point with a search for lower states in our DFT code (260 atoms): 1,199 s on 32 vCPUs (AMD EPYC).", "HSE06 relaxation in our DFT code, 3 runs (259 to 520 atoms): 25 to 84 s each on one H100.", "HSE06 single point with a search for lower states in our DFT code (259 atoms): 58 s on one H200.", "HISS single point with a search for lower states in our DFT code (259 atoms): 91 s on one H200.", "HISS single point with a search for lower states in our DFT code (260 atoms): 1,479 s on 32 vCPUs (AMD EPYC).", "TASK single point with a search for lower states in our DFT code, 2 runs (259 to 260 atoms): 177 to 226 s each on 32 vCPUs (AMD EPYC)."]}